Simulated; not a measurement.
{"subject": "Segregation of N as an interstitial to the (114)[1-10] symmetric tilt boundary of MoSi2 (C11b)", "series": ["Guests as interstitials at the (114)[1-10] symmetric tilt boundary of MoSi2 (C11b), in which the guest changes", "N as an interstitial at the grain boundaries of MoSi2 (C11b), in which the boundary changes"], "method": "Plane-wave PAW r²SCAN, at a cutoff of 510 eV, with no spin–orbit coupling, zero-point energy or entropy. The periodic cell has 144 sites and one guest for every 0.81 nm² of the boundary, 9.1 Å from its images. Its size is fixed, and its second boundary, whose atoms are held, is 12.0 Å away. The learned potential PET-MAD proposed forms at the boundary from 66 starts. r²SCAN relaxed 6 of those forms, mostly the likeliest to be lowest. The perfect crystal, in a cell of 81 sites, was searched likewise. The potential also started the guest on the host's sites, with that atom pushed into a hole or onto the face, and in further holes. Forms that DFT found lower from those are included. Throughout, the perfect crystal included, the guest is an added atom. It may prefer another sort of site, which isn't compared here. A guest beside a vacancy wasn't tried, and a large one may lie lower there. Relaxations ran to 0.015 eV/Å, looser than the program's default, on 4 k-points with a Gaussian smearing of 0.25 eV. Each energy is a single point on 29 k-points, at a smearing of 0.15 eV, with a search for lower electronic states, extrapolated to no smearing. In those the program solves a few k-points and interpolates to the rest, which isn't its default, and the search's trials take a coarser mesh. The other cells' meshes are about as dense. The other methods are such single points on r²SCAN's lowest structures, scaled to their own volume of MoSi2: PBEsol (480 eV, lengths × 0.9978) and RPBE (480 eV, lengths × 1.0101). Neighbours are an element's atoms up to 1.25 times as far as its nearest. A segregation energy is a form's energy less that of the guest's lowest form in the perfect crystal, so a negative one means that the boundary binds it. The perfect crystal's lowest form was also relaxed in r²SCAN in a cell of 432 sites. That changes its lowest energy by -0.02 eV in r²SCAN, -0.02 eV in PBEsol and -0.03 eV in RPBE, and the segregation energies count from there. Whether the guest would dissolve or precipitate isn't tested.", "known_errors": "In our tests on 6 cases in conducting compounds, twice the area moved the lowest segregation energy by 0.03 eV on average (3% of the mean size, and at most 0.05 eV), and the change in the work of separation by 0.02 eV on average (2% of the mean size, and at most 0.03 eV). Harder searches on other potentials found a form over 0.05 eV lower, in the bulk or at the boundary, in 1 of 20 random cases, and on the faces in 1 of 20. The wider cells were of NiAl, RuAl and TiN, the searches were in those, ZrN and TaN, and neither had a silicide or an antisite. An added guest in a conducting compound has many forms. In MoSi2 and WSi2 a defect's energy can converge slowly with the cell's size. So a weak binding's sign may differ at a lower coverage. ", "lab_check": "Too few measurements could be compared to pass or fail our segregation energies in conducting compounds. Against the only one, a loosely measured free energy in NiAl, r²SCAN bound the guest too strongly, by 438% of the measured size.", "clean_boundary": {"method": "r²SCAN", "crystal": "C11b", "disorientation_deg": 81.73, "energy_J_m2": 1.927, "excess_volume_A": 0.18, "work_of_separation_J_m2": 3.55, "roomiest_hole_radius_A": 2.0, "roomiest_hole_radius_in_the_bulk_A": 1.73, "repeat_in_coincidence_cells": 1, "found_by": "A search of 1,201 trials on interatomic potentials, ranked by the learned PET-MAD, varied the grains' slide, the boundary's number of atoms and its repeat, at the crystal's composition. r²SCAN relaxed the lowest candidates, and this is the lowest of those that ended soundly, or the simplest that ties with it."}, "in_the_perfect_crystal": [{"form": "interstitial", "r²SCAN": {"nearest_site_of_the_clean_cell_A": 1.64, "guest_to_neighbours_A": {"Si": [1.75, 1.75], "Mo": [2.05, 2.05]}, "guest_Voronoi_volume_A3": 8.5, "largest_move_of_the_host_A": 0.2, "guest_Bader_charge_e": -2.16}}, {"form": "interstitial", "r²SCAN": {"nearest_site_of_the_clean_cell_A": 1.41, "guest_to_neighbours_A": {"Si": [1.72, 1.72], "Mo": [1.97, 2.35, 2.35]}, "guest_Voronoi_volume_A3": 9.6, "largest_move_of_the_host_A": 0.39, "guest_Bader_charge_e": -2.12, "above_the_lowest_eV": 0.49}}], "at_the_boundary": [{"form": "interstitial, 0.4 Å from the plane", "such_places_per_nm2": 3.69, "r²SCAN": {"nearest_site_of_the_clean_cell_A": 1.43, "guest_to_neighbours_A": {"Si": [1.74, 1.78, 1.8, 1.81]}, "guest_Voronoi_volume_A3": 9.4, "largest_move_of_the_host_A": 0.44, "guest_Bader_charge_e": -2.61, "segregation_energy_eV": -2.59}}, {"form": "interstitial, 0.2 Å from the plane", "such_places_per_nm2": 3.69, "r²SCAN": {"nearest_site_of_the_clean_cell_A": 1.4, "guest_to_neighbours_A": {"Si": [1.75, 1.78, 1.8], "Mo": [2.29]}, "guest_Voronoi_volume_A3": 9.8, "largest_move_of_the_host_A": 0.38, "guest_Bader_charge_e": -2.3, "segregation_energy_eV": -2.46}}, {"form": "interstitial, 0.4 Å from the plane", "such_places_per_nm2": 3.69, "r²SCAN": {"nearest_site_of_the_clean_cell_A": 1.45, "guest_to_neighbours_A": {"Si": [1.75, 1.78], "Mo": [2.09, 2.24, 2.42]}, "guest_Voronoi_volume_A3": 10.5, "largest_move_of_the_host_A": 0.81, "guest_Bader_charge_e": -2.04, "segregation_energy_eV": -2.04}}, {"form": "interstitial, 1.1 Å from the plane", "such_places_per_nm2": 3.69, "r²SCAN": {"nearest_site_of_the_clean_cell_A": 1.22, "guest_to_neighbours_A": {"Si": [1.71, 1.77, 1.8], "Mo": [2.31]}, "guest_Voronoi_volume_A3": 9.9, "largest_move_of_the_host_A": 1.09, "guest_Bader_charge_e": -2.34, "segregation_energy_eV": -2.01}}, {"form": "interstitial, 0.8 Å from the plane", "such_places_per_nm2": 3.69, "r²SCAN": {"nearest_site_of_the_clean_cell_A": 1.57, "guest_to_neighbours_A": {"Si": [1.73, 1.75], "Mo": [2.08, 2.13]}, "guest_Voronoi_volume_A3": 9.9, "largest_move_of_the_host_A": 0.29, "guest_Bader_charge_e": -2.14, "segregation_energy_eV": -1.67}}, {"form": "interstitial, 0.5 Å from the plane", "such_places_per_nm2": 3.69, "r²SCAN": {"nearest_site_of_the_clean_cell_A": 1.36, "guest_to_neighbours_A": {"Si": [1.71, 1.73], "Mo": [2.06, 2.14]}, "guest_Voronoi_volume_A3": 10.2, "largest_move_of_the_host_A": 0.41, "guest_Bader_charge_e": -2.12, "segregation_energy_eV": -1.53}}], "lowest_form": {"segregation_energy_eV": {"r²SCAN": -2.59, "PBEsol": -2.23, "RPBE": -2.24}, "agreement": "The methods agree on the sign. In r²SCAN, PBEsol and RPBE the boundary binds the guest. They span 0.36 eV, or 14% of the largest."}, "cohesion": {"method": "The cell is parted at the weakest cut that was found for the clean boundary (others may be as weak) by 13 Å of vacuum, with a dipole correction, and relaxed. The change in the work of separation is the guest's energy on the faces less that in its lowest form at the boundary (Rice and Wang's measure), so a positive one strengthens it and a negative one embrittles it. This is ideal brittle parting, with no plasticity, and it matters only as far as the guest gathers there. r²SCAN relaxed 4 of the potential's forms on the faces.", "lab_check": "Too few measurements could be compared to pass or fail our changes to cohesion in conducting compounds. r²SCAN had the right sign for 0 of 2 guests that mechanical tests find to strengthen NiAl's boundaries, or for 2 of 2 with the guest left where the cut finds it. No other compound was checked.", "doubts": ["Some of these results are doubtful; see the notes after them."], "with_the_guest_in_its_lowest_form_on_or_just_under_either_face": {"form": "added, in the outermost plane of a face that ends in Mo and Si, with an atom or more of the host on another's site", "r²SCAN": {"site_without_the_guest": {"neighbours": "4 Si at a mean 2.63 Å and 4 Mo at a mean 2.59 Å"}, "guest_to_the_pushed_atom_A": 3.64, "guest_off_that_site_A": 1.25, "guest_to_neighbours_A": {"Si": [1.79, 1.8], "Mo": [2.24, 2.26]}, "largest_move_of_the_host_but_for_the_pushed_atom_A": 1.75, "guest_Bader_charge_e": -2.03, "change_in_work_function_eV": 0.25, "segregation_energy_eV": -4.46}, "change_in_work_of_separation_eV_per_guest": {"r²SCAN": -1.86, "PBEsol": -1.88, "RPBE": -1.8}, "at_this_coverage": {"r²SCAN": {"J_m2": -0.37, "percent_of_the_clean_work": -10.3}}, "agreement": "The methods agree on the sign. In r²SCAN, PBEsol and RPBE it lowers the work of separation of the boundary. They span 0.08 eV, or 4% of the largest."}, "with_the_guest_left_where_that_cut_finds_it": {"form": "added, in the outermost plane of a face that ends in Mo and Si", "r²SCAN": {"guest_to_neighbours_A": {"Si": [1.76, 1.78], "Mo": [2.25, 2.31]}, "largest_move_of_the_host_A": 0.47, "guest_Bader_charge_e": -2.07, "change_in_work_function_eV": 0.17, "segregation_energy_eV": -4.31}, "change_in_work_of_separation_eV_per_guest": {"r²SCAN": -1.72, "PBEsol": -1.76, "RPBE": -1.69}, "at_this_coverage": {"r²SCAN": {"J_m2": -0.34, "percent_of_the_clean_work": -9.6}}, "agreement": "The methods agree on the sign. In r²SCAN, PBEsol and RPBE it lowers the work of this parting, which isn't the easiest. They span 0.07 eV, or 4% of the largest."}, "notes_on_the_results": {"doubts": ["In r²SCAN, on the faces, the cell without the guest is magnetic, which may be an artefact.", "So its faces are metastable, and the value of a guest that disturbs them is unsure by up to about 0.4 eV."]}}, "structure": {"about": "The lowest form at the boundary, relaxed in r²SCAN, in Å, from the guest outwards. The boundary is normal to z.", "cell": [[6.792, -5.982, 0.0], [6.792, 5.982, 0.0], [0.0, 0.0, 24.034]], "atoms": "N 0.00 0.00 0.00; Si -0.50 1.60 0.46; Si 1.74 0.34 0.00; Si -0.03 -1.30 -1.24; Si -0.39 -1.23 1.28; Si 1.99 -0.36 2.22; Si -2.12 -0.43 -2.16; Mo 2.27 -2.09 -0.01; Si 2.33 -0.42 -2.14; Mo 0.08 0.38 -3.18; Si -3.19 0.39 -0.25; Mo -0.29 0.50 3.18; Mo -2.54 -2.03 0.11; Si -2.52 -0.32 2.12; Mo 1.95 2.24 1.66; Mo -2.17 2.19 -1.59; Mo 2.37 2.14 -1.55; Mo -2.57 2.23 1.61; Si 0.09 2.88 -2.47; Mo -0.16 3.99 0.06; Si -0.29 3.05 2.60; Mo -0.34 -3.73 1.65; Mo 0.15 -3.79 -1.56; Si 0.09 -2.17 -3.59; Si -0.29 -2.06 3.65; Si 1.96 -2.92 2.56; Si 4.08 1.51 0.59; Si -2.18 -3.07 -2.40; Si 2.37 -3.06 -2.48; Si 4.30 -1.22 1.21; Si -2.58 -2.90 2.60; Si 1.96 1.38 4.08; Si -2.18 1.29 -4.01; Si 4.45 -1.36 -1.20; Si 2.35 1.27 -4.01; Si -2.55 1.37 4.07; Si -4.66 -1.40 -1.18; Si -4.80 -1.25 1.22; Mo 1.97 -1.20 4.59; Mo -2.18 -1.32 -4.52; Si -5.02 1.48 0.58; Mo 4.24 0.51 3.10; Mo 2.36 -1.31 -4.53; Mo -2.58 -1.19 4.58; Mo -4.44 0.39 -3.06; Si 0.10 2.13 -5.02; Si 0.09 -0.44 -5.51; Mo 4.61 0.41 -3.07; Si -0.30 2.24 5.09; Si -0.30 -0.33 5.57; Si -2.17 3.82 -3.57; Si 1.96 3.93 3.63; Si 2.36 3.81 -3.56; Mo -4.82 0.52 3.09; Si 4.23 -2.06 3.62; Si 5.95 0.42 -0.18; Si 0.12 5.58 -2.14; Si -0.26 5.66 2.13; Si -0.29 -4.61 4.07; Si 0.09 -4.70 -4.00; Mo 0.09 4.68 -4.51; Si 1.97 -3.75 5.08; Mo -0.30 4.80 4.57; Si -2.17 -3.85 -4.99; Mo -0.30 -2.90 6.05; Mo 0.10 -3.01 -6.01; Si 2.36 -3.85 -5.01; Si -2.17 0.41 -6.50; Si 1.96 0.51 6.58; Si 2.37 0.41 -6.50; Si 4.23 2.24 5.08; Si 4.23 -0.34 5.56; Mo -2.17 2.98 -6.01; Si -4.43 -0.44 -5.47; Mo 1.96 3.08 6.05; Si -2.57 0.51 6.58; Mo 2.37 2.98 -6.01; Si 4.62 -0.43 -5.47; Mo -2.57 3.08 6.05; Si -4.83 -0.33 5.55; Mo 0.10 1.26 -7.49; Si 1.96 -2.06 7.05; Si -2.17 -2.17 -6.97; Si 2.36 -2.17 -6.97; Mo -0.30 1.38 7.54; Si -2.57 -2.05 7.05; Si 0.10 3.82 -6.97; Si -0.30 3.92 7.05; Si 0.09 -1.31 -7.99; Si -0.31 -1.21 8.04; Si -0.31 -5.47 6.58; Si 0.10 -5.58 -6.49; Mo 4.22 1.38 7.54; Mo -4.43 1.26 -7.48; Mo 4.63 1.26 -7.48; Si -2.16 2.13 -8.42; Si 1.95 2.25 8.48; Si 2.36 2.13 -8.42; Mo -4.83 1.38 7.54; Si -2.58 2.25 8.48; Si 4.22 -1.21 8.04; Mo 1.97 -0.32 8.98; Si -4.43 -1.30 -7.98; Mo -2.17 -0.45 -8.96; Si 0.10 -3.86 -8.42; Si -0.31 -3.74 8.48; Mo 2.36 -0.45 -8.96; Si 4.62 -1.30 -7.98; Mo -2.56 -0.32 8.98; Si -4.83 -1.21 8.04; Si -0.34 0.49 9.89; Si 0.11 2.98 -9.46; Si 0.07 0.40 -9.91; Si -0.31 3.15 9.58; Si -2.15 -3.00 -9.46; Si 1.95 -2.83 9.58; Si 2.37 -3.00 -9.46; Si -2.58 -2.83 9.58; Mo 0.10 5.54 -8.95; Mo -0.30 5.66 8.98; Mo 0.14 -2.17 -10.41; Mo -0.34 -2.09 10.47; Si 4.18 0.49 9.89; Si -4.46 0.39 -9.91; Si 4.60 0.40 -9.90; Si -4.87 0.49 9.89; Si -2.18 1.30 -10.80; Si 2.35 1.30 -10.80; Si 2.16 1.47 10.85; Si -2.37 1.47 10.85; Mo -2.12 3.81 -10.40; Mo 1.92 3.89 10.47; Mo 2.41 3.81 -10.40; Mo 4.19 -2.09 10.47; Si -1.98 -1.43 -11.47; Si -0.10 -4.51 10.85; Si 0.08 -4.68 -10.80; Si 2.55 -1.43 -11.47; Si 0.70 -0.32 11.82; Mo -0.05 2.08 -11.96; Si 0.29 4.55 -11.47; Si -3.83 -0.32 11.82; Mo 2.22 -3.90 -11.96; Mo -2.31 -3.90 -11.96; Si 5.23 -0.32 11.82"}, "run_times": ["relaxations with the learned potential PET-MAD, which propose the guest's sites, 4 runs (81 to 144 atoms): 136 to 606 s each on 16 vCPUs (AMD EPYC).", "r²SCAN relaxation, 19 runs (81 to 145 atoms): 67 to 387 s each on 8 vCPUs (AMD EPYC, Intel Xeon).", "r²SCAN single point, with a search for lower electronic states, in the DFT code, 5 runs (81 to 82 atoms): 309 to 489 s each on 8 vCPUs (AMD EPYC).", "PBEsol stresses of the perfect crystal, for its lattice, in the DFT code (3 atoms): 20 s on 16 vCPUs (AMD EPYC).", "PBEsol single point, with a search for lower electronic states, in the DFT code, 4 runs (81 to 82 atoms): 178 to 201 s each on 8 vCPUs (AMD EPYC, Intel Xeon).", "RPBE stresses of the perfect crystal, for its lattice, in the DFT code (3 atoms): 19 s on 16 vCPUs (AMD EPYC).", "RPBE single point, with a search for lower electronic states, in the DFT code, 4 runs (81 to 82 atoms): 123 to 208 s each on 8 vCPUs (AMD EPYC).", "r²SCAN single point, with a search for lower electronic states, in the DFT code, 3 runs (144 to 145 atoms): 28 to 76 s each on one H200.", "r²SCAN single point, with a search for lower electronic states, in the DFT code, 6 runs (145 atoms): 540 to 759 s each on 16 vCPUs (AMD EPYC, Intel Xeon).", "PBEsol single point, with a search for lower electronic states, in the DFT code, 4 runs (144 to 145 atoms): 23 to 38 s each on one H200.", "RPBE single point, with a search for lower electronic states, in the DFT code, 4 runs (144 to 145 atoms): 18 to 71 s each on one H200.", "r²SCAN relaxation, 2 runs (144 atoms): 20 to 26 s each on one H200.", "r²SCAN relaxation, 3 runs (145 atoms): 623 to 940 s each on 16 vCPUs (AMD EPYC).", "r²SCAN relaxation, 4 runs (144 to 433 atoms): 20 to 54 s each on one H100.", "r²SCAN single point, with a search for lower electronic states, in the DFT code, 3 runs (145 to 433 atoms): 74 to 118 s each on one H100.", "PBEsol single point, with a search for lower electronic states, in the DFT code, 3 runs (145 to 433 atoms): 28 to 38 s each on one H100.", "RPBE single point, with a search for lower electronic states, in the DFT code, 3 runs (145 to 433 atoms): 32 to 69 s each on one H100.", "rev-vdW-DF2 stresses of the perfect crystal, for its lattice, in the DFT code (3 atoms): 36 s on 16 vCPUs (Intel Xeon).", "rev-vdW-DF2 single point, with a search for lower electronic states, in the DFT code, 2 runs (81 to 82 atoms): 142 to 218 s each on 8 vCPUs (AMD EPYC, Intel Xeon).", "rev-vdW-DF2 single point, with a search for lower electronic states, in the DFT code, 2 runs (432 to 433 atoms): 28 to 55 s each on one H100."]}